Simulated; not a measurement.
{"formula": "AgPtAuF6", "space_group": "P-31c", "property": "Bader charges", "method": {"name": "r²SCAN, with Bader's analysis of the density", "program": "our DFT code", "known_error": "In our tests on over 100 crystals, our DFT code's and VASP's mean charges of an element differed by 0.01 e in the median, and by about 0.3 e at most, in perchlorates, where our DFT code's match a calculation with all the electrons."}, "notes": ["A Bader charge is not an oxidation state: in a salt it's usually smaller, and in an alloy it also counts how the atoms share the space.", "Our own script averages the atoms' charges, and gives any maximum of the density on a bond between two like atoms of a non-metal or metalloid to those atoms.", "The values leave out spin–orbit coupling.", "The remaining notes are on the crystal's structure and ground state.", "r²SCAN puts Cu's and Ag's filled d levels too high, so such a compound's gap is typically 1 to 2 eV too narrow, and can close.", "With spin–orbit coupling a gap in r²SCAN is usually too narrow, so it needn't be nearer the real one than the gap without."], "structure": {"cell": {"a": 6.089, "c": 8.23}, "sites": [["Ag", "2c", "1/3", "2/3", 0.25], ["Pt", "2d", "2/3", "1/3", 0.25], ["Au", "2b", 0, 0, 0], ["F", "12i", 0.0604, 0.3932, 0.6245]], "relaxed_in": "r²SCAN", "starting_structure": "a calculated one from the Alexandria database"}, "values": {"mean_charges_e": {"Ag": 0.84, "Pt": 1.96, "Au": 0.82, "F": -0.6}, "mean_basin_volumes_Å3": {"Ag": 20.1, "Pt": 12.6, "Au": 23.3, "F": 12.7}}, "ground_state": {"method": "r²SCAN", "program": "our DFT code", "energy_above_hull_meV_per_atom": 93, "magnetic_order": "none"}, "run_times": {"this_property": ["Our DFT code, r²SCAN single point with Bader charges (18 atoms, 180 k-points): 19 s on 4 vCPUs (AMD EPYC)."]}}